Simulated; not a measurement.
{"formula": "CaPd2Ga", "space_group": "R-3m", "property": "plasma frequency and Fermi velocity", "method": {"name": "r²SCAN", "program": "The DFT code and BoltzTraP2 26.3.1", "known_error": "In our tests on 28 metals, its plasma frequencies missed the measured ones by 13% in the median and were mostly too high, most of all in the magnets Fe and FeSn, at 1.7 and 2.6 times the measured."}, "notes": ["BoltzTraP2 interpolated the bands from 2000 irreducible k-points. The sums over the Fermi surface are at 300 K, without spin–orbit coupling. The plasma frequency is Drude's, unscreened. All electrons are taken to have one mean free path λ, which isn't calculated. Correlations that make electrons heavier are left out."], "values": {"plasma_frequency_eV": 6.71, "rms_fermi_velocity_1e5_m_per_s": 9.02, "resistivity_times_mean_free_path_1e-16_ohm_m2": 10.1, "lowest_plasma_frequency_eV": 4.78, "highest_plasma_frequency_eV": 7.5, "resistivity_times_mean_free_path_along_best_axis_1e-16_ohm_m2": 8.2, "resistivity_times_mean_free_path_along_worst_axis_1e-16_ohm_m2": 18.7}, "structure": {"cell": {"a": 4.365, "c": 14.443}, "sites": [["Ca", "3a", 0, 0, 0], ["Pd", "6c", 0, 0, 0.2044], ["Ga", "3b", 0, 0, 0.5]], "relaxed_in": "r²SCAN", "starting_structure": "a calculated one from the Alexandria database"}, "ground_state": {"method": "r²SCAN", "program": "dft", "energy_above_hull_meV_per_atom": 82, "magnetic_order": "none"}, "notes_on_the_results": {"notes": ["The plasma frequency is 7.50 eV in the ab plane and 4.78 along c, with a root mean square of 6.71. On their own k-mesh, these sums have 0.42 states per eV and atom at the Fermi level.", "The resistivity times λ is 8.20 × 10⁻¹⁶ Ω m² in the ab plane and 18.7 along c, with a harmonic mean of 10.1.", "The remaining notes are on the crystal's structure and ground state.", "Another structure of this formula, one from Alexandria in space group P6_3/mmc, lies 29 meV per atom below the crystal."]}, "run_times": {"this_property": ["r²SCAN single point with band energies, 5 runs (4 atoms, 675 k-points): from 14 s (bands at 146 k-points) to 22 s (bands at 320 k-points) on 4 vCPUs (Intel Xeon), summing to 93 s.", "r²SCAN single point with band energies, 2 runs (4 atoms, 675 k-points): 7 s (bands at 2,000 k-points) and 11 s (bands at 786 k-points) on 16 vCPUs.", "BoltzTraP2, band interpolation and Boltzmann transport, 4 runs (4 atoms, 3 bands): from 6 s (146 irreducible k-points) to 23 s (2,000 irreducible k-points) on 4 vCPUs (AMD EPYC), summing to 44 s.", "Together these used 14 vCPU-minutes."]}}